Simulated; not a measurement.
{"formula": "Mg2TiGeN4", "space_group": "Pmn2_1", "property": "refractive index and optical absorption", "method": {"name": "r²SCAN by independent particles, moved to HSE06's gap, without excitons, local fields, phonons or spin–orbit coupling", "program": "dft", "known_error": "In our tests on 54 crystals with direct gaps over 1.2 eV, it missed the refractive index measured below the gap by 3% on average, while Abbe numbers were about a quarter too high, and absorption near the edge was often only half the measured."}, "notes": ["The onsets share the error of HSE06's gap. In our tests on 150 semiconductors to which it gave 1 to 4 eV, HSE06 missed the measured gap by 0.3 eV on average, and was up to about 1 eV too narrow in ionic ones.", "Coordinates of k are in the reciprocal axes of the conventional cell.", "The remaining notes are on the crystal's structure and ground state.", "The gap in r²SCAN is typically 20 to 30% too narrow, by our tests."], "values": {"refractive_index_at_long_wavelengths": 2.25, "electronic_permittivity": 5.04, "refractive_index_at_589_nm": 2.32, "refractive_index_at_589_nm_by_polarisation": {"along a": 2.34, "along b": 2.26, "along c": 2.36}, "birefringence_at_long_wavelengths": 0.08, "birefringence_at_589_nm": 0.094, "abbe_number": 23, "onset_of_direct_absorption_at_1_per_μm_eV": 4.45, "onset_above_band_gap_eV": 0.46, "onset_of_direct_absorption_at_10_per_μm_eV": 4.83, "direct_absorption_at_589_nm_per_μm": 0, "efficiency_of_an_ideal_solar_cell_0.5_μm_thick_by_direct_absorption_percent": 0.0}, "structure": {"cell": {"a": 6.505, "b": 5.762, "c": 5.15}, "sites": [["Mg", "4b", 0.2491, 0.1693, 0], ["Ti", "2a", 0, 0.3417, 0.4941], ["Ge", "2a", 0, 0.6644, 0.991], ["N", "2a", 0, 0.3636, 0.1252], ["N", "2a", 0, 0.6479, 0.6289], ["N", "4b", 0.2439, 0.8161, 0.0894]], "relaxed_in": "r²SCAN", "starting_structure": "a calculated one from the Alexandria database"}, "ground_state": {"method": "r²SCAN", "program": "dft", "energy_above_hull_meV_per_atom": 80, "magnetic_order": "none"}, "notes_on_the_results": {"notes": ["Every transition is moved up by 0.93 eV, which makes the least direct gap 4.24 eV, as in HSE06. The band gap in HSE06 is 3.98 eV, and without phonons nothing is absorbed between the two.", "The transition across r²SCAN's least direct gap, at a point near k = (0, 0.4, 0), is weak: its Kane energy 2|p|²/m is 0.02 eV, as a mean over polarisations (0.06 along a, 0.00 along b and 0.00 along c). The first transition at that point whose mean Kane energy is 1 eV or more lies 1.29 eV higher.", "Some polarisation reaches 1 per μm at 4.39 eV, and at 4.63 eV all of them do, a spread of 0.23 eV. By axis, it is first reached at 4.39 eV along a, 4.63 eV along b and 4.58 eV along c.", "Up to 11 eV, the mean ε₂, smoothed by 0.1 eV, has a peak of 10 at 6.6 eV."]}, "run_times": {"this_property": ["HSE06 single point with band energies (16 atoms, 36 k-points, bands at 9 k-points): 26 s on 16 vCPUs (AMD EPYC).", "r²SCAN single point with independent-particle optics (16 atoms, 96 k-points, 48-point k-mesh for the optics, 120 bands, k·p interpolation between the k-points): 62 s on 4 vCPUs (AMD EPYC).", "r²SCAN single point with independent-particle optics (16 atoms, 96 k-points, 1 k-point for the optics, 35 empty bands): 29 s on 4 vCPUs (AMD EPYC).", "Together these used 13 vCPU-minutes."]}}